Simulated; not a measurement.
{"formula": "Cd4Te3Se", "space_group": "Pmm2", "property": "point defect", "of": {"defect": "N on Te's site", "site": ["Te", "2g", 0, 0.2581, 0.7595]}, "method": {"name": "HSE06 supercell at one k-point, with the atoms held where r²SCAN+rVV10 left them after a search in PBEsol, and corrected for its size", "program": "VASP 6.6.1, with our DFT code for the band gap and the permittivities, and pydefect 0.10.1 for the correction", "known_error": "Only two deep acceptors' levels were checked, which were 0.06 and 0.13 eV deeper than measured."}, "notes": ["Only the nearest neighbours are listed, so longer bonds may be left out.", "A shallow level's depth isn't the hybrid's own, since the model takes its mass and permittivity from the study in r²SCAN.", "The remaining notes are on the crystal's structure and ground state.", "Without spin–orbit coupling, a narrow gap in r²SCAN+rVV10 of a compound of Sb, Te, Hg or Tl can be too wide as well as too narrow.", "With spin–orbit coupling a gap in r²SCAN+rVV10 is usually too narrow, so it needn't be nearer the real one than the gap without."], "caution": "Some of these results are doubtful; see the notes after them.", "values": {"host_band_gap_eV": 1.39, "stable_charges": [0, -1], "transition_levels": [{"charges": "0/-1", "above_valence_band_eV": 0.04, "below_conduction_band_eV": 1.35, "kind": "shallow acceptor"}]}, "structure": {"cell": {"a": 4.538, "b": 9.084, "c": 6.394}, "sites": [["Cd", "1a", 0, 0, 0], ["Cd", "1b", 0, 0.5, 0.0353], ["Cd", "2h", 0.5, 0.2618, 0.5], ["Te", "1c", 0.5, 0, 0.2603], ["Te", "2g", 0, 0.2581, 0.7595], ["Se", "1d", 0.5, 0.5, 0.2581]], "relaxed_in": "r²SCAN+rVV10", "starting_structure": "a calculated one from the Materials Project"}, "ground_state": {"method": "r²SCAN+rVV10", "program": "our DFT code", "energy_above_hull_meV_per_atom": 8, "magnetic_order": "none"}, "notes_on_the_results": {"notes": ["Charges from +1 to −1 were calculated, in a supercell of 48 atoms whose images lie 11.1 Å apart. There, at one mean-value k-point, away from Γ, VASP relaxed ten defect structures with PBEsol, and then, with r²SCAN+rVV10, the best at each charge that the defect held. A relaxation stops, often at its first step in the second functional, once it is predicted to gain under 4 meV more in the first or 8 meV in the second, and that gain is counted. One that runs out of steps may have up to 50 meV left. The size correction (after Kumagai and Oba) uses a static permittivity of 10.4 to 10.5 by axis. Of two sites it is on the one that is lowest at a charge of −1, by 0.08 eV in PBEsol. Its other charges were started only there, and on another site its levels may differ.", "VASP then ran HSE06 on two of the defect's structures and on the perfect cell, with the atoms held. Those are the states that were stable in r²SCAN or might become so, and the hybrid hasn't tested any other charge. The valence-band top is the perfect cell's highest level, moved by r²SCAN's step from its k-point to the true top, and the gap of 1.4 eV is HSE06's by our DFT code. These values leave out spin–orbit coupling, which narrows the ground state's gap by 0.21 eV.", "As the Fermi level rises through the gap, the defect's charge goes from 0 to −1. (0/−1) is shallow: no deeper state of its hole was found, and a hydrogen-like model with a calculated band mass of 0.33 free-electron masses binds it by roughly 0.041 eV. No positive state was found to be stable in the gap.", "Counting from the valence-band top, the study from r²SCAN+rVV10's energies, in the same gap, has (0/−1) shallow, about 0.041 eV from the valence-band top by a hydrogen-like model.", "At a charge of −1, it has 4 Cd at 2.20 Å, where Te had 4 Cd at 2.81 Å.", "In HSE06 some of the charge is in a band at a charge of 0, so that state is left out.", "These further numbers aren't settled. A state at a charge of 0 isn't counted, since some of the charge is in a band. If it is counted, then by HSE06's own states, at 0 and −1, (0/−1) lies 0.01 eV above the valence-band top. The energy of so spread a hole depends on the cell. At its one k-point, the perfect crystal's highest filled level lies 0.23 eV below the valence-band top, and the hole gains up to 0.08 eV by exchange with itself."]}, "run_times": {"this_property": ["Our DFT code, r²SCAN single point, 2 runs (8 atoms): 12 s (36 k-points) and 19 s (140 k-points) on 4 vCPUs.", "Our DFT code, r²SCAN single point with band energies, 3 runs (8 atoms): from 8 s (36 k-points, bands at 4 k-points) to 22 s (36 k-points, bands at 78 k-points) on 4 vCPUs, summing to 50 s.", "Our DFT code, HSE06 single point with band energies (8 atoms, 72 k-points, bands at 1 k-point): 98 s on 16 vCPUs (AMD EPYC).", "Our DFT code, r²SCAN DFPT Γ-point phonons, permittivity and Born charges with their ground state (8 atoms, 96 k-points, 350-point k-mesh for the density and further k-points of its own for the field's response): 18 min on 4 vCPUs (Intel Xeon 6975P-C).", "pydefect, finite-size charge corrections, 11 runs: 2 to 3 s each on 4 vCPUs, summing to 24 s.", "Its runs, timed or not, include those on the perfect crystal, and the semilocal search for the defect's structures."]}}